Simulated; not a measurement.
{"formula": "MgZrWO6", "space_group": "P4_2nm", "property": "dielectric response", "method": {"name": "r²SCAN perturbation theory, at 0 K", "program": "dft", "known_error": "In our tests against measurements, in r²SCAN, electronic permittivities under 5, in transition metals' compounds, were typically 10% off (4 crystals), and static ones from 20 to 40 were 16% off (20, mostly measured at room temperature)."}, "notes": ["The indices and the reflectance, at normal incidence, hold well below the gap and above the vibrations, and the polarisability is by Clausius and Mossotti's relation. A single permittivity is a mean over directions, and the single index and the reflectance follow from the mean electronic permittivity. The principal indices are listed lowest first, and the birefringence is their spread.", "Tensors have x along a and y in the plane of a and b, and a Born tensor is that of the atom at its site's listed position, with a row for each direction of the field. An element's sites are numbered in the structure's order.", "The listed frequencies are harmonic, at Γ and transverse, with each degenerate set given once. Stability away from Γ wasn't calculated.", "The static permittivity is for a cell that keeps its shape, so it leaves out any part from a piezoelectric strain.", "The values leave out spin–orbit coupling.", "The remaining notes are on the crystal's structure and ground state.", "The gap in r²SCAN is typically 20 to 30% too narrow, by our tests."], "values": {"static_permittivity": 39.4, "electronic_permittivity": 4.86, "ionic_permittivity": 34.5, "refractive_index": 2.2, "principal_refractive_indices": [2.18, 2.18, 2.252], "birefringence": 0.072, "reflectance_below_the_gap": 0.141, "electronic_polarisability_Å3_per_formula_unit": 14.0, "static_permittivity_tensor": [[43.9, 0, 0], [0, 43.9, 0], [0, 0, 30.4]], "electronic_permittivity_tensor": [[4.75, 0, 0], [0, 4.75, 0], [0, 0, 5.07]], "born_charges_e": [{"site": "Mg", "mean": 2.43, "tensor": [[2.36, -0.23, 0], [-0.23, 2.36, 0], [0, 0, 2.56]]}, {"site": "Zr", "mean": 6.09, "tensor": [[5.88, -0.68, 0], [-0.68, 5.88, 0], [0, 0, 6.52]]}, {"site": "W", "mean": 7.93, "tensor": [[7.68, -0.76, 0], [-0.76, 7.68, 0], [0, 0, 8.42]]}, {"site": "O1", "mean": -2.55, "tensor": [[-1.85, -0.58, 0.42], [-0.58, -1.85, 0.42], [0.43, 0.43, -3.95]]}, {"site": "O2", "mean": -2.86, "tensor": [[-2.91, -1.56, -1.16], [-1.56, -2.91, -1.16], [-0.89, -0.89, -2.75]]}, {"site": "O3", "mean": -2.82, "tensor": [[-3.2, -1.9, 0.71], [-1.9, -3.2, 0.71], [0.68, 0.68, -2.05]]}], "infrared_active_frequencies_cm-1": [29, 142, 172, 240, 245, 261, 282, 293, 311, 326, 365, 395, 417, 452, 467, 515, 529, 542, 618, 625, 677, 860], "permittivity_that_each_adds": [6.61, 3.59, 3.18, 8.18, 0.07, 4.23, 1.2, 0.14, 3.77, 0.32, 0.22, 0.1, 0.44, 0.24, 0.03, 0.35, 1.63, 0.04, 0.04, 0.01, 0.12, 0.01], "other_optical_frequencies_cm-1": [128, 138, 187, 227, 234, 317, 365, 410, 425, 434, 528, 598, 659, 766, 877], "highest_polar_longitudinal_frequency_cm-1": 869}, "structure": {"cell": {"a": 4.75, "c": 9.275}, "sites": [["Mg", "2a", 0, 0, 0], ["Zr", "2a", 0, 0, 0.3316], ["W", "2a", 0, 0, 0.667], ["O", "4c", 0.1906, 0.1906, 0.5149], ["O", "4c", 0.1908, 0.1908, 0.8217], ["O", "4c", 0.2126, 0.2126, 0.1691]], "relaxed_in": "r²SCAN", "starting_structure": "a calculated one from the Alexandria database"}, "ground_state": {"method": "r²SCAN", "program": "dft", "energy_above_hull_meV_per_atom": 73, "magnetic_order": "none"}, "notes_on_the_results": {"notes": ["Of the 34.5 that the ions add to the mean permittivity, 8.18 comes from the vibration at 240 cm⁻¹ (kinetic energy 62% O and 33% W), 6.61 from that at 29 cm⁻¹ (52% W and 47% Zr) and 4.23 from that at 261 cm⁻¹ (68% Zr and 26% O). The polar vibrations' mean frequency, weighted by what each adds and taken over inverse squares, is 64 cm⁻¹.", "The lowest optical vibration's kinetic energy is 52% W and 47% Zr, and the highest one's 98% O."]}, "run_times": {"this_property": ["r²SCAN DFPT Γ-point phonons, permittivity and Born charges with their ground state (18 atoms, 64 k-points, further k-points of its own for the field's response): 26 s on 16 vCPUs (AMD EPYC)."]}}